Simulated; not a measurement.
{"formula": "TaW", "space_group": "Cmmm", "property": "relaxed structure and formation energy", "method": {"name": "r²SCAN", "program": "dft", "known_error": "On alloys and other crystals with few anions or none in our tests, it missed measured formation enthalpies by 0.05 eV per atom and volumes by 1.5% on average. Its competing phases and elements may have used one too. Put on one zero, their energies agreed within 0.13 meV per atom in nine of ten, but about one magnetic run in fifty ended in another state."}, "notes": ["A learned potential took the relaxation's first steps, and DFT finished it. No distortion of lower symmetry was looked for, except any that an order of spins or orbitals brings, so the crystal may be unstable against one.", "The values with spin–orbit coupling rest on a further run, with no atom moved. All the others leave it out.", "The hull is built from a list of measured and predicted phases of these elements, in the same method. Most of those were relaxed by a learned potential and then loosely by DFT, which in a few left the potential's cell as it was.", "In our tests the cohesive energies of 22 transition metals missed by 0.4 eV per atom on average, and a compound carries its elements' errors in proportion.", "The states at the Fermi level are averaged over about 0.1 eV.", "The formation energy is relative to bcc Ta and bcc W.", "The relaxed crystal is itself among the listed phases, one from the Materials Project."], "caution": "Some of these results are doubtful; see the notes after them.", "structure": {"cell": {"a": 3.226, "b": 4.607, "c": 4.518}, "sites": [["Ta", "2a", 0, 0, 0], ["W", "2c", 0.5, 0, 0.5]], "relaxed_in": "r²SCAN", "before_relaxation": {"source": "a calculated one from the Materials Project", "space_group": "Cmmm", "cell": {"a": 3.228, "b": 4.614, "c": 4.521}, "sites": [["Ta", "2a", 0, 0, 0], ["W", "2c", 0.5, 0, 0.5]]}}, "values": {"formation_energy_eV_per_atom": -0.061, "energy_above_hull_meV_per_atom": 46, "cohesive_energy_eV_per_atom": 8.02, "band_gap_eV": 0.0, "states_at_fermi_level_per_eV_per_atom": 0.76, "unenhanced_sommerfeld_coefficient_mJ_per_K2_per_mol_of_atoms": 1.79, "density_g_per_cm3": 18.05, "volume_Å3_per_atom": 16.78, "magnetic_order": "none", "formation_energy_with_spin_orbit_eV_per_atom": -0.059, "band_gap_with_spin_orbit_eV": 0.0, "states_at_fermi_level_with_spin_orbit_per_eV_per_atom": 0.76, "dimensions_of_bonding": 3, "is_polar": false, "nearest_neighbours_Å": {"Ta–W": 2.78}, "neighbours": {"Ta": "8 W (4 at 2.78 and 4 at 3.23 Å) and 6 Ta (4 at 2.81 and 2 at 3.23 Å)", "W": "8 Ta (4 at 2.78 and 4 at 3.23 Å) and 6 W (4 at 2.81 and 2 at 3.23 Å)"}, "lowest_mixture_of_other_formulas": [{"formula": "Ta4W5", "space_group": "P-3m1", "share_of_atoms": 0.75, "formation_energy_eV_per_atom": -0.113, "structure_is_by_analogy": true}, {"formula": "Ta2W", "space_group": "I4/mmm", "share_of_atoms": 0.25, "formation_energy_eV_per_atom": -0.079, "structure_is_from": "Alexandria"}], "energy_above_that_mixture_meV_per_atom": 44}, "notes_on_the_results": {"notes": ["The crystal lies 46 meV per atom above another structure of this formula, one from OQMD in space group Imma. That structure has a formation energy of −0.107 eV per atom and 16.8 Å³ per atom, and is listed with 4 atoms in its primitive cell. On its own mesh of k-points, that structure's gap is zero in r²SCAN.", "No lower state came from starting with parallel or opposed spins."]}, "run_times": {"relaxation_and_ground_state": ["The learned potential PET-MAD, first guess at the structure, which DFT may not use (2 atoms): 10 s on 4 vCPUs (Intel Xeon).", "r²SCAN single point, 18 runs: from 3 s (2 atoms, 1,792 k-points, light settings) to 30 s (4 atoms, 896 k-points, spin-polarised, light settings) on 4 vCPUs, summing to 3.1 min.", "r²SCAN relaxation, 2 runs (2 atoms): 17 s (2,916 k-points, 7 steps) and 33 s (6,912 k-points, 5 steps) on 4 vCPUs (Intel Xeon).", "r²SCAN single point with band energies (2 atoms, 1,372 k-points, bands at 915 k-points): 7 s on 4 vCPUs (AMD EPYC 9R45).", "r²SCAN single point with density of states (2 atoms, 5,200 k-points): 25 s on 4 vCPUs (Intel Xeon Platinum 8259CL).", "r²SCAN+SOC single point with density of states (2 atoms, 5,200 k-points): 35 s on 4 vCPUs (Intel Xeon 6975P-C).", "Together these used 21 vCPU-minutes."]}}